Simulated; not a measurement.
{"formula": "Ca2(O2)Br3", "space_group": "C2/m", "property": "orbital make-up of the electronic states", "method": {"name": "r²SCAN+rVV10, with Löwdin's projections of the states", "program": "our DFT code", "known_error": "In our tests on 61 crystals, our DFT code and VASP agreed within 0.05 eV on a centre and 1 point on a share nine times in ten, but another choice of orbitals often changes a share by 10 to 60% of itself, and typically moves a centre by 0.1 eV, or by 0.3 for an early metal's d and 0.7 for a metal's p."}, "notes": ["Our DFT code projects the states on free atoms' orbitals, made orthogonal by Löwdin's method, and our own script averages over energy, so counts and shares are approximate.", "A shell's centre is the mean energy of the middle 80% of its filled states, over all its element's atoms, and its marks are the means around their 10% and 90% points. Its count includes its share of the bonds, so a formally empty shell has one too.", "What a shell has below the lowest energy that is counted, as in the 2s bands of N, O and F, is left out, so its count can be short.", "Energies are from the valence-band top, and states are counted down to −12 eV. A shell may have gaps between its marks, so its centre is a mean and needn't be a level. Weight in a distant band can pull a mark far out, and the centre too.", "The shares of the highest filled and the lowest empty state are means over any states that are degenerate with them. Those within 0.3 eV can differ, since a flatter band nearby can outweigh that state.", "The rest of the states lies in shells that aren't named, such as most elements' outer s, or in no orbital, as between the atoms. Most metals' empty p shells aren't projected on, so their neighbours' counts and shares take in part of that weight.", "The empty d shell of Ca is projected on for the shares, and not for the counts.", "The d shell of Ca is wide enough to take in part of the neighbours' states, so its weight in the filled states can be too high.", "These states are calculated without spin–orbit coupling, which would split Br 4p.", "The remaining notes are on the crystal's structure and ground state.", "Where the moments lie on non-metals, the gap in r²SCAN+rVV10 can be far narrower than a hybrid functional's.", "r²SCAN+rVV10 can choose the wrong magnetic order, or give one to a crystal that really has none."], "values": {"filled_shells": {"O 2p": {"electrons_per_atom": 4.2, "centre_eV": -3.9, "lower_mark_eV": -6.2, "upper_mark_eV": -0.3}, "Br 4p": {"electrons_per_atom": 5.7, "centre_eV": -1.58, "lower_mark_eV": -2.6, "upper_mark_eV": -0.6}}, "shares_within_0.3_eV_of_the_valence_band_top_percent": {"O 2p": 66, "Br 4p": 27, "Ca 3d": 6, "the rest": 1}, "shares_within_0.3_eV_of_the_conduction_band_bottom_percent": {"O 2p": 93, "Br 4p": 3, "Ca 3d": 2, "the rest": 2}, "shares_of_the_highest_filled_state_percent": {"O 2p": 64, "Br 4p": 31, "Ca 3d": 4, "the rest": 1}, "shares_of_the_lowest_empty_state_percent": {"O 2p": 91, "Br 4p": 5, "Ca 3d": 2, "the rest": 2}}, "structure": {"cell": {"a": 12.901, "b": 4.291, "c": 5.929, "beta": 93.4}, "sites": [["Ca", "4i", 0.3739, 0, 0.7276], ["O", "4g", 0, 0.3437, 0], ["Br", "2c", 0, 0, 0.5], ["Br", "4i", 0.2758, 0, 0.2475]], "relaxed_in": "r²SCAN+rVV10", "starting_structure": "a calculated one from the Alexandria database"}, "ground_state": {"method": "r²SCAN+rVV10", "program": "our DFT code", "energy_above_hull_meV_per_atom": 53, "magnetic_order": "antiferromagnetic"}, "notes_on_the_results": {"notes": ["The remaining notes are on the crystal's structure and ground state.", "The crystal's relaxation began in space group P-1 with 7 atoms in the primitive cell, and ended within 0.03 Å of the higher symmetry of space group C2/m."]}, "run_times": {"this_property": ["Our DFT code, r²SCAN+rVV10 single point with density of states, 2 runs (14 atoms, 72 k-points, 630-point k-mesh for the density of states, spin-polarised): 68 to 91 s each on 16 vCPUs (Intel Xeon).", "Of these, the runs added for the analysis of the shells (methods run: r²SCAN+rVV10) used 24 vCPU-minutes.", "Of these, the runs added for the analysis of the band edges (methods run: r²SCAN+rVV10) used 18 vCPU-minutes.", "A calculation may also rest on runs that weren't added for it."]}}